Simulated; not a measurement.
{"formula": "CrNbI6", "space_group": "Cm", "property": "Bader charges", "method": {"name": "r²SCAN+U+rVV10 (U = 1 eV on Cr), with Bader's analysis of the density", "program": "our DFT code", "known_error": "In our tests on over 100 crystals, our DFT code's and VASP's mean charges of an element differed by 0.01 e in the median, and by about 0.3 e at most, in perchlorates, where our DFT code's match a calculation with all the electrons."}, "notes": ["A Bader charge is not an oxidation state: in a salt it's usually smaller, and in an alloy it also counts how the atoms share the space.", "Our own script averages the atoms' charges, and gives any maximum of the density on a bond between two like atoms of a non-metal or metalloid to those atoms.", "The values leave out spin–orbit coupling.", "The remaining notes are on the crystal's structure and ground state.", "r²SCAN+U+rVV10 can choose the wrong magnetic order, or give one to a crystal that really has none."], "caution": "The crystal's structure or ground state is in some doubt; see the notes after the results.", "values": {"mean_charges_e": {"Cr": 1.17, "Nb": 1.51, "I": -0.45}, "mean_basin_volumes_Å3": {"Cr": 12.1, "Nb": 15.4, "I": 43.9}}, "structure": {"cell": {"a": 7.105, "b": 12.298, "c": 6.659, "beta": 90.99}, "sites": [["Cr", "2a", 0, 0, 0], ["Nb", "2a", 0.0093, 0, 0.4729], ["I", "2a", 0.3194, 0, 0.7287], ["I", "2a", 0.6777, 0, 0.2392], ["I", "4b", 0.1641, 0.1618, 0.2264], ["I", "4b", 0.3496, 0.3445, 0.7386]], "relaxed_in": "r²SCAN+U+rVV10 (U = 1 eV on Cr)", "starting_structure": "a calculated one, made by putting other elements into a structure from the Materials Project or the Crystallography Open Database and relaxing it with the learned potential PET-OMat"}, "ground_state": {"method": "r²SCAN+U+rVV10", "program": "our DFT code", "energy_above_hull_meV_per_atom": 58, "magnetic_order": "antiferromagnetic"}, "notes_on_the_results": {"notes": ["The remaining notes are on the crystal's structure and ground state.", "The crystal's relaxation began in space group P-31m with 8 atoms in the primitive cell, and didn't keep that symmetry.", "Against the structure on which the magnetic orders were first compared, the lowest one's relaxation strains the crystal by up to 1.0% and shifts atoms by up to 0.11 Å.", "The crystal has moments on Nb, which has no U, and in our tests on such compounds so narrow a gap in r²SCAN+U+rVV10 was typically a seventh of HSE06's."]}, "run_times": {"this_property": ["Our DFT code, r²SCAN+U+rVV10 single point with Bader charges (16 atoms, 75 k-points, spin-polarised): 87 s on 16 vCPUs (Intel Xeon)."]}}